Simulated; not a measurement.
{"formula": "K2NaScF6", "space_group": "I4/m", "property": "effective masses", "method": {"name": "r²SCAN without spin–orbit coupling or phonons, as the bare bands' conductivity masses, averaged over each edge's carriers at 300 K", "program": "The DFT code and BoltzTraP2 26.3.1"}, "notes": ["A carrier's mass is the harmonic mean over directions.", "The distance to the next band is the least at one k-point, among the states within 0.1 eV of the edge.", "A density-of-states mass gives the effective density of states at 300 K, and can lie under the conductivity mass where a band isn't parabolic.", "Coordinates of k are in the reciprocal axes of the conventional cell.", "The remaining notes are on the crystal's structure and ground state.", "The gap of a halide in r²SCAN is typically 25 to 35% too narrow, by our tests."], "caution": "Some of these results are doubtful; see the notes after them.", "structure": {"cell": {"a": 5.918, "c": 8.524}, "sites": [["K", "4d", 0, 0.5, 0.25], ["Na", "2a", 0, 0, 0], ["Sc", "2b", 0, 0, 0.5], ["F", "4e", 0, 0, 0.2636], ["F", "8h", 0.2197, 0.3081, 0]], "relaxed_in": "r²SCAN", "starting_structure": "a calculated one from the Open Quantum Materials Database"}, "values": {"electron_mass_mₑ": 29, "electron_masses_by_direction_mₑ": {"in the ab plane": 34, "along c": 23}, "electron_density_of_states_mass_mₑ": 26, "effective_density_of_conduction_states_at_300_K_per_cm3": 3.4e+21, "conduction_bottom_at": "Γ", "distance_to_the_next_conduction_band_eV": 0.0, "hole_mass_mₑ": 7.2, "hole_masses_by_direction_mₑ": {"in the ab plane": 9.7, "along c": 4.8}, "hole_density_of_states_mass_mₑ": 19, "effective_density_of_valence_states_at_300_K_per_cm3": 2.1e+21, "valence_top_at": "zone-boundary point k = (0.5, 0.5, 0)", "distance_to_the_next_valence_band_eV": 0.0}, "ground_state": {"method": "r²SCAN", "program": "dft", "energy_above_hull_meV_per_atom": 0, "magnetic_order": "none"}, "notes_on_the_results": {"notes": ["Two bands meet at the conduction bottom, to within 5 meV.", "The valence band comes within 0.02 eV of its top at Γ too."], "on_the_method": {"known_error": "We have no test on bands as narrow as its electrons' and holes', whose masses depend strongly on the functional, and whose real carriers often hop as small polarons."}}, "run_times": {"this_property": ["r²SCAN single point with band energies, 2 runs (10 atoms, 4×4×4 k-mesh): 6 s (bands at 1 k-point) and 10 s (bands at 52 k-points) on 4 vCPUs (Intel Xeon).", "r²SCAN single point with band energies, 4 runs (10 atoms, 4×4×4 k-mesh): from 7 s (bands at 320 k-points) to 12 s (bands at 289 k-points) on 16 vCPUs (Intel Xeon), summing to 36 s.", "BoltzTraP2, band interpolation and Boltzmann transport (10 atoms, 12 bands, 494 irreducible k-points): 12 s on 4 vCPUs (AMD EPYC).", "Together these used 11 vCPU-minutes."]}}